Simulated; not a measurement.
{"formula": "CeGa2", "space_group": "P6/mmm", "property": "surface energy and work function", "of": {"face": "(1 0 -1 0)", "termination": "half a plane of Ce, with Ga at 1.23 Å beneath it as cut"}, "method": {"name": "r²SCAN on a slab", "program": "dft", "known_error": "In our r²SCAN tests on four faces of Fe and Ni, work functions were 0.25 to 1.0 eV too low, and Fe's mean surface energy matched measurement; other magnets' are untested."}, "notes": ["Its f electrons can settle in other orbitals than the crystal's, which isn't checked directly. In our tests that moved a metal's surface energy by about 0.1 J/m², and made an oxide's far too high.", "The surface stress is rough: in our test on one face of a metal, it went from 0.8 to 1.9 N/m with the mesh and the thickness.", "The moments are sizes, for each element's outermost atoms, however deep those lie. Each is within a sphere whose radius is about 0.4 of its atom's shortest bond, so a change in that bond at the face changes the value by that alone.", "The cut leaves half of one plane on each side, and a face that ends in a whole plane can have very different values.", "The cut breaks 32.5 Ce–Ga (3.28 Å) and 5.4 Ga–Ga (2.46 Å) bonds per nm², for the two new faces together.", "The slab is bare and stoichiometric. A learned potential (PET-OMat) chose its cut and starting positions, from which r²SCAN relaxed it. A reconstruction may have been missed, and no other thickness was tried.", "The remaining notes are on the crystal's structure and ground state.", "A real form can lie above another if it is made at high pressure or temperature. DFT can also misrank two forms, as r²SCAN puts rutile above anatase, and hcp Co above bcc.", "r²SCAN leaves the 4f electron of trivalent Ce at the Fermi level, which can make an insulator a metal. A partly filled 4f shell has several states in r²SCAN, and a calculation can end in one that is up to 0.1 eV per atom above the lowest.", "r²SCAN can give a metal moments that are too large, or that the real one lacks, and can choose the wrong order."], "caution": "Some of these results are doubtful; see the notes after them.", "structure": {"cell": {"a": 4.254, "c": 4.334}, "sites": [["Ce", "1a", 0, 0, 0], ["Ga", "2d", "1/3", "2/3", 0.5]], "relaxed_in": "r²SCAN", "starting_structure": "a calculated one from the Materials Project", "slab": {"atoms": 24, "thickness_A": 14.7, "surface_cell": {"a": 4.25, "b": 8.67, "gamma": 90.0}}}, "values": {"surface_energy_J_per_m2": 1.35, "work_function_eV": 2.65, "tensile_surface_stress_averaged_over_directions_N_per_m": 0.0, "outer_atoms_move_out_from_slab_middle_A": {"Ce": -0.09}, "moment_within_spheres_of_topmost_atoms_μB": {"Ce": 0.99}, "their_moment_within_spheres_in_the_crystal_μB": {"Ce": 0.94}}, "ground_state": {"method": "r²SCAN", "program": "dft", "energy_above_hull_meV_per_atom": 11, "magnetic_order": "ferromagnetic"}, "notes_on_the_results": {"notes": ["The slab was started in the crystal's magnetic order, and no other was tried, but the spins of some Ce atoms near a face turned over.", "Another cut of this face gives 1.53 J/m².", "The remaining notes are on the crystal's structure and ground state.", "The crystal lies 11 meV per atom above another structure of this formula, one built by analogy with a form of ThGa₂, in space group I4_1/amd."]}, "run_times": {"this_property": ["The learned potential PET-OMat, first guess at the structure, which DFT may not use (3 atoms): 13 s on 4 vCPUs (AMD EPYC).", "The learned potential PET-OMat, screening and relaxations of candidate slabs, 3 runs (at most 96 atoms): from 40 s (1 face) to 1.9 min (12 faces) on 16 vCPUs (AMD EPYC), summing to 3.3 min.", "r²SCAN relaxation in a fixed cell, with its SCF unconverged (12 atoms, 81 k-points, spin-polarised, cell with vacuum): 25 min on 4 vCPUs (Intel Xeon Platinum 8259CL).", "r²SCAN relaxation in a fixed cell (12 atoms, 81 k-points, spin-polarised, cell with vacuum, 5 steps): 2.5 min on one H100 GPU.", "r²SCAN relaxation in a fixed cell, 3 runs (spin-polarised, cell with vacuum): from 2.4 min (12 atoms, 81 k-points, 5 steps) to 23 min (24 atoms, 45 k-points, 8 steps) on 16 vCPUs (AMD EPYC), summing to 29 min.", "r²SCAN single point, 6 runs (spin-polarised): from 2.6 min (6 atoms, 1,638 k-points) to 13 min (24 atoms, 91 k-points, cell with vacuum) on 16 vCPUs, summing to 45 min.", "r²SCAN single point, 2 runs (3 atoms, spin-polarised): 48 s (2,535 k-points) and 4.3 min (3,042 k-points) on 4 vCPUs (AMD EPYC).", "Together these used 23 vCPU-hours and 2.5 min of an H100.", "These runs were for 4 cuts of its faces together."]}}